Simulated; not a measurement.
{"film": "amorphous In–Ga oxide (In:Ga = 1:2)", "defect": "an added O₂ molecule", "series": "O₂ molecules in amorphous In–Ga oxide (In:Ga = 1:2), from site to site", "method": "Plane-wave PAW DFT in our DFT code, at the one k-point (¼, ¼, ¼) and at the film's own fixed lattice. r²SCAN found the structures, with the middle of a smooth cutoff at 330 eV in the searches and then at 540 eV. HSE06, DD-PBE0 and HISS are single points at those structures, at 510 eV. DD-PBE0 has 1/ε∞ = 0.284 of exact exchange, by the film's calculated ε∞, and HISS is a double range-separated hybrid. An even number of electrons was relaxed without spin, and then tested for a lower magnetic state in r²SCAN, but not in the hybrids. \"HSE06, relaxed\" is no single point, but has each structure converged again in HSE06. At each charge DFT relaxed starting structures about the site. Where a first round of those gave a form of the wanted sort, with an even number of electrons, a learned potential proposed more. The lowest form of that sort was taken, which needn't be the lowest in the cell. Where hops were searched, it then settled, step by step, into any lower minimum that it reaches with its charge kept, either over less than 0.2 eV or, if that minimum is no hop away, by a way no higher than its lowest hop. The film wasn't annealed about it. The two added O stay bonded: as a molecule at 0, a superoxide at −1 and a peroxide at −2. Unlike other even forms, the molecule was relaxed with spin, as a triplet, and has to keep at least 1.4 of its spin of 2 on its own atoms. Two separate added O may lie lower, and so may the charge −4, as two oxide ions. The first starts lay within about 3.5 Å of the chosen O, and were followed wherever they relaxed to. No dispersion correction was added, which would lower a molecule's energy in the film. Its turning and rattling are treated as harmonic vibrations, which is crude in a wide void. A formation energy has the Fermi level at the same method's conduction edge, counts O from ½O₂ at rest, and has Kumagai and Oba's correction for a charge's images. A level (q/q′) is the Fermi level at which those charges' lowest forms tie. Unless they say otherwise, levels are counted from the same method's conduction edge in the perfect cell, with its atoms at rest, so a positive one is in the band. The valence edge is that cell's highest filled level, and a level under it means that the holes would rather be in the band. Two charges' forms may lie at different places, and what is calculated from both then includes the energy of that move. The edges are from a 2×2×2 mesh through Γ. Electrons that spread over more than a quarter of the atoms are the band's, and give no value. Atoms' charges and spins, lengths and harmonic wavenumbers are r²SCAN's, the last with all but the defect's own atoms held. A free energy adds the ideal gases, those atoms' modes and an O₂'s spin states, less the chosen O's three modes for each O of the film that those atoms include or replace, and no other change in the film's vibrations or edges. To see whether the glass itself had relaxed, each of r²SCAN's forms was undone and relaxed, which can miss a gain. A form one hop away wasn't, and may include one. It's the end of a hop that was recorded, and others may end lower. In, Ga and Zn count as bonded to O, F or N within 2.65, 2.35 and 2.5 Å, and to Cl within 0.35 more. Two anions are bonded within 2.1 Å, or 2.3 with Cl. A metal's count of O leaves out an added O₂. Its bond to O is broken or made if it passes that length by 0.15 Å on both sides. Coordinates are in Å from the middle of the defect's anions, or from the O that has most of a lone hole, as are a form's distances to the chosen site and to other forms. The film's change leaves out any atom that is added or taken out, with its bonds.", "film's_making": "The film is modelled by 8 cubic, periodic and stoichiometric cells of 180 atoms, with no surface and no hydrogen of their own. A learned potential cooled each from a melt, at 10 K/ps from 1,900 to 700 K, at no pressure. r²SCAN relaxed the cells to zero pressure, though a cube keeps a shear stress of about 1 GPa, and aged them: it put a vacancy (neutral, and +2) or a proton at each O, or a hydride beside each metal atom, relaxed, undid that and relaxed again, and kept any form that was over 0.04 eV lower with no O–O or metal–metal bond. A wider search can still find lower ones. A sputtered or ALD film isn't made so, and its structure may differ.", "known_errors": "At 30 sites of ten such defects in three compositions, r²SCAN's search was repeated with up to twice the starts and other random shakes. Of their 55 forms, 51 kept their energy within 0.05 eV. The other four differed by 0.3 to 0.5 eV (20 to 35% of r²SCAN's mean gap), two each way, so a search can miss a lower form. In cells four times as large, relaxed again in r²SCAN at the lower cutoff and with no new search, 55 formation energies moved by 0.13 eV, and 39 levels by 0.12 (root mean squares; both about 9% of that gap). Those of charged added O, of two holes and of two trapped electrons moved by up to 0.5. At the same structures, 16 r²SCAN levels differed in VASP by 0.04 eV, and 47 formation energies by 0.08 (root mean squares; 3 and 6% of that gap). From each method's conduction edge, 27 two-electron levels of added O, and of N, F or Cl in an O's place, lay on average 0.60 eV higher in r²SCAN than in the RPA with G₀W₀'s edge, and 0.42 higher in HSE06 (20 and 14% of G₀W₀'s gap). DD-PBE0's and HISS's differed from the RPA's by 2 and 4% of it (root mean squares).", "lab_check": "No energy or level of this defect in an amorphous film was compared with a measurement, so those and their trends with composition are unchecked. We found no sound measured energy of a peroxide of In, Ga or Zn. In crystals, the enthalpies of making Li₂O₂, SrO₂ and BaO₂ from their metals' oxides and O₂ were compared with measured ones, at 298 K and with r²SCAN's harmonic modes. HSE06's were too high by 0.29 eV for each added O (a root mean square; 49% of their size), which misses our bar of 0.2 eV, DD-PBE0's by 49%, HISS's by 41% and r²SCAN's by 27%. HSE06's changes between metals were off by 17% of the measured changes, within our bar of 50%. HSE06's gap of amorphous InGaZnO₄ is 21% under measured ones, and DD-PBE0's and HISS's are 8 to 9% over.", "cell": {"atoms": "In24 Ga48 O108", "side_Å": 13.11, "film's_density_g/cm³": 5.82}, "site": "cell 7, site 155, an O that was chosen beside its cell's widest void", "cell's_gap_eV": {"r²SCAN": 1.77, "HSE06": 2.87, "DD-PBE0": 3.91, "HISS": 3.87, "HSE06, relaxed": 2.91}, "calculated_static_permittivity_in_the_correction": 12.8, "charges": [{"charge": "0", "starting_structures": "28, of which 4 shared their charge with a band, or had another spin on the molecule", "it_is": "a triplet O₂ molecule", "bonds": ["O–O at 1.213 Å"], "its_anions": [{"atom": "O", "its_metals_(and_how_many_O_each_has)": "none", "Bader_charge_e": -0.03, "spin": 0.94}, {"atom": "O", "its_metals_(and_how_many_O_each_has)": "none", "Bader_charge_e": -0.1, "spin": 0.88}], "from_the_chosen_site_Å": 2.11, "film's_change": {"furthest_move": "O by 0.60 Å", "move_over_0.5_Å": "2 O"}, "atoms_within_3.5_Å_xyz": "O 0.27 -0.54 0.00; O -0.27 0.54 0.00; O -0.29 -0.47 2.59; O 2.39 0.58 -1.11; O -2.69 -0.61 0.17; O -1.37 -1.04 -2.30; Ga 2.42 1.46 0.65; Ga -1.91 -2.05 -0.81; O -0.24 1.43 -2.58; Ga 1.37 0.54 -2.61; In -2.25 0.23 2.06; O -0.58 -3.03 -0.15; O 1.29 1.84 2.13; Ga -2.09 0.67 -2.20; O 2.86 -0.35 1.28; O 1.31 2.87 -0.12; O -2.05 2.31 1.39", "its_own_atoms'_wavenumbers_cm⁻¹": [1532, 226, 202, 189, 146, 99], "formation_energy_eV": {"r²SCAN": 0.87, "HSE06": 1.3, "DD-PBE0": 1.27, "HISS": 1.18, "HSE06, relaxed": 1.28}, "to_add_for_a_free_energy_eV": {"against": "0.2 bar of O₂", "100 °C": 0.65}}, {"charge": "−1", "starting_structures": "14, of which 1 shared their charge with a band, or had another spin on the molecule", "it_is": "a superoxide ion", "bonds": ["O–O at 1.322 Å"], "its_anions": [{"atom": "O", "its_metals_(and_how_many_O_each_has)": "none", "Bader_charge_e": -0.35, "spin": 0.51}, {"atom": "O", "its_metals_(and_how_many_O_each_has)": "Ga at 2.02 Å (4 O)", "Bader_charge_e": -0.47, "spin": 0.38}], "from_the_chosen_site_Å": 2.11, "film's_change": {"furthest_move": "O by 0.97 Å", "move_over_0.5_Å": "5 O, 1 In and 1 Ga", "bonds_broken": "2 In–O and 1 Ga–O", "bonds_made": "1 In–O and 2 Ga–O"}, "its_own_atoms'_wavenumbers_cm⁻¹": [1172, 461, 296, 250, 245, 156], "highest_filled_Kohn–Sham_level,_where_it's_over_the_valence_edge_and_lies_at_the_defect,_from_the_conduction_edge_eV": {"r²SCAN": -1.01, "HSE06": -2.23, "DD-PBE0": -3.3, "HISS": -3.35, "HSE06, relaxed": -2.1}, "formation_energy_eV": {"r²SCAN": 0.43, "HSE06": 0.7, "DD-PBE0": 0.27, "HISS": 0.29, "HSE06, relaxed": 0.65}, "of_which_the_images'_correction_in_r²SCAN_eV": 0.06, "to_add_for_a_free_energy_eV": {"against": "0.2 bar of O₂"}}, {"charge": "−2", "starting_structures": "40", "it_is": "a peroxide ion", "bonds": ["O–O at 1.484 Å"], "its_anions": [{"atom": "O", "its_metals_(and_how_many_O_each_has)": "Ga at 1.95 Å (4 O), Ga at 2.01 Å (4 O)", "Bader_charge_e": -0.76}, {"atom": "O", "its_metals_(and_how_many_O_each_has)": "Ga at 2.07 Å (4 O), In at 2.41 Å (6 O)", "Bader_charge_e": -0.67}], "from_the_chosen_site_Å": 2.58, "film's_change": {"furthest_move": "Ga by 1.80 Å", "move_over_0.5_Å": "2 Ga and 8 O", "bonds_broken": "1 In–O and 3 Ga–O", "bonds_made": "1 In–O and 3 Ga–O"}, "its_own_atoms'_wavenumbers_cm⁻¹": [858, 590, 382, 331, 284, 242], "highest_filled_Kohn–Sham_level,_where_it's_over_the_valence_edge_and_lies_at_the_defect,_from_the_conduction_edge_eV": {"r²SCAN": -0.98, "HSE06": -2.14, "DD-PBE0": -3.21, "HISS": -3.22, "HSE06, relaxed": -2.07}, "formation_energy_eV": {"r²SCAN": 0.13, "HSE06": 0.09, "DD-PBE0": -0.83, "HISS": -0.97, "HSE06, relaxed": 0.0}, "of_which_the_images'_correction_in_r²SCAN_eV": 0.32, "to_add_for_a_free_energy_eV": {"against": "0.2 bar of O₂"}}], "between_the_charges'_forms_in_r²SCAN_Å": {"0 and −1": 0.4, "0 and −2": 0.5, "−1 and −2": 0.7}, "levels_from_the_conduction_edge_eV": {"(0/−2)": {"r²SCAN": -0.37, "HSE06": -0.6, "DD-PBE0": -1.05, "HISS": -1.08, "HSE06, relaxed": -0.64}, "(0/−1)": {"r²SCAN": -0.43, "HSE06": -0.6, "DD-PBE0": -1.0, "HISS": -0.89, "HSE06, relaxed": -0.63}, "(−1/−2)": {"r²SCAN": -0.31, "HSE06": -0.61, "DD-PBE0": -1.09, "HISS": -1.26, "HSE06, relaxed": -0.65}}, "correlation_energy_U,_the_second_electron's_level_less_the_first's_eV": {"r²SCAN": 0.12, "HSE06": -0.01, "DD-PBE0": -0.1, "HISS": -0.37, "HSE06, relaxed": -0.01}, "stablest_of_these_charges_at_the_conduction_edge,_before_any_hop": {"r²SCAN": "−2", "HSE06": "−2", "DD-PBE0": "−2", "HISS": "−2", "HSE06, relaxed": "−2"}, "those_methods_agree_on_it": true, "repeats": [{"method": "r²SCAN in VASP 6.6.1, with its usual PAW potentials (In_d, Ga_d, Zn and O), at 600 eV and at the same k-point and structures. Where a filled level lies within 0.5 eV of the conduction edge, the lower of a singlet and a triplet is taken. A charged cell's PBEsol start warns of BRMIX, as it begins from neutral atoms. The gases, the alignment, the gap and the edge are VASP's own, the last two from a run at Γ alone.", "cell's_gap_eV": 1.74, "formation_energy_by_charge_eV": {"−2": 0.06}}], "notes": ["At charge −1, the film doesn't go back once the defect is undone, but in r²SCAN stays 0.08 eV over where it began.", "At charge −2, the film doesn't go back once the defect is undone, but in r²SCAN stays 0.28 eV over where it began."], "note_on_the_runs": "A run of rough relaxations has up to four, with the time of all and the steps of the longest.", "run_times": ["rough r²SCAN relaxations of a search, in our DFT code, 7 runs (182 atoms): 676 to 1,404 s each on 8 vCPUs (AMD EPYC).", "rough r²SCAN relaxations of a search, in our DFT code, 31 runs (180 to 182 atoms): 117 to 2,198 s each on 4 vCPUs (AMD EPYC, Intel Xeon).", "relaxations with a learned potential, and not DFT, 2 runs (182 atoms): 6 to 9 s each on one shared H100.", "r²SCAN relaxation and single point, in our DFT code (182 atoms): 1,045 s on 16 vCPUs (AMD EPYC).", "single points in HSE06, DD-PBE0, HISS, with the search for lower states, in our DFT code, 3 runs (182 atoms): 56 to 159 s each on one H100.", "HSE06 relaxation and single point, in our DFT code, 3 runs (182 atoms): 32 to 68 s each on one H100.", "r²SCAN force constants by finite differences, in our DFT code, 4 runs (180 to 182 atoms): 246 to 1,163 s each on 8 vCPUs (AMD EPYC).", "r²SCAN relaxation and single point, in our DFT code, 4 runs (180 to 182 atoms): 228 to 454 s each on 8 vCPUs (AMD EPYC).", "the molecule O₂ in each method, in our DFT code (2 atoms): 44 s on one H200.", "rough r²SCAN relaxations of a search, in our DFT code (180 atoms): 8 s on one H200.", "r²SCAN relaxation and single point, in our DFT code (180 atoms): 14 s on one H200.", "single points in HSE06, DD-PBE0, HISS, with the search for lower states, in our DFT code (180 atoms): 48 s on one H200.", "HSE06 relaxation and single point, in our DFT code (180 atoms): 20 s on one H200.", "single points in r²SCAN, HSE06, DD-PBE0, HISS, with the search for lower states, in our DFT code (180 atoms): 136 s on one H200.", "single points in HSE06, with the search for lower states, in our DFT code (180 atoms): 41 s on one H200."]}